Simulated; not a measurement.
{"formula": "Bi2O2S", "space_group": "Pnnm", "property": "lattice thermal conductivity", "of": {"temperature_K": 300}, "method": {"name": "the phonons' Boltzmann equation with three-phonon, four-phonon and isotope scattering, and wave-like tunnelling between branches, on forces from r²SCAN", "program": "The DFT code, phono3py 4.13 and FourPhonon 1.3, with our own scripts for the force constants", "known_error": "In our tests near 300 K, some in PBEsol, crystals that were too anharmonic for this method or had imaginary modes came out at 0.3 to 4 times the measured value."}, "notes": ["The crystal is taken as perfectly ordered, and any mixing of its elements on one kind of site, as in a solid solution, would usually lower the conductivity, and greatly if their masses differ widely.", "Wavevectors q are in the reciprocal axes of the conventional cell.", "The vibrations are calculated without spin–orbit coupling, which can shift them with such heavy atoms.", "The remaining notes are on the crystal's structure and ground state.", "Without spin–orbit coupling, the gap in r²SCAN of a compound of Pb, Bi or Po can be far wider than the real one, as it is in PbTe and Bi₂Te₃.", "With spin–orbit coupling a gap in r²SCAN is usually too narrow, so it needn't be nearer the real one than the gap without."], "caution": "Some of these results are doubtful; see the notes after them.", "values": {"conductivity_W_per_m_K": null}, "structure": {"cell": {"a": 3.92, "b": 11.965, "c": 3.849}, "sites": [["Bi", "4g", 0.1111, 0.3556, 0], ["O", "4g", 0.4232, 0.7486, 0], ["S", "2a", 0, 0, 0]], "relaxed_in": "r²SCAN", "starting_structure": "a calculated one from the Materials Project"}, "ground_state": {"method": "r²SCAN", "program": "dft", "energy_above_hull_meV_per_atom": 0, "magnetic_order": "none"}, "notes_on_the_results": {"notes": ["The conductivity isn't settled, since at 300 K the calculated widths of its phonons are on average 9.8% of their frequencies, and we trust this perturbation theory only up to 8%. The fitted force constants give no imaginary phonon.", "The solution itself came to 1.28 W/(m K), as a mean over directions. That and the figures below may be far off, and count as no values. In our tests, crystals that were too anharmonic mostly came out at 0.4 to 0.9 times their measured conductivities, but CuI at 4 times. The force constants were fitted to the forces in 128 randomly displaced supercells, with Born charges found by perturbation theory with r²SCAN.", "By direction, the solution came to 1.40 W/(m K) along a, 0.84 along b and 1.61 along c.", "The heat capacity is 2.04 MJ/(m³ K). In displacements as large as classical thermal motion's, the cubic forces are 16% of the harmonic ones. The strongest bonds set that figure, which says little of a loosely held atom. Over all the modes, most of which carry little heat, the phonons' widths are on average 9.8% of their frequencies. Four-phonon collisions make 26% of the scattering of those that carry the heat.", "Half of the heat is carried by phonons below 87 cm⁻¹, and nine tenths below 361, in a spectrum that reaches 543. Half is carried by free paths of over 1.1 nm, in modes that hold 18% of the heat capacity. Half is carried by phonons that are faster than 1.8 km/s, and half by those that live longer than 0.62 ps. These medians follow whichever modes still carry the heat, so more scattering can raise them.", "By frequency, in steps of 50 cm⁻¹ from zero, the shares of the heat are 28, 26, 11, 8, 1, 7, 7, 5 and 3%, with 4% above 450. By branch, counted from the lowest at each wavevector, the first 6 carry 8, 9, 6, 7, 6 and 4%, and the other 24 together 60%.", "These are the 8 modes with the largest shares of the heat on this mesh of 975 wavevectors, each with its number of equivalent wavevectors, its frequency, speed and lifetime, and their joint share: branch 4 at q = (0, 1/5, 0), ×2, 21 cm⁻¹, 3.3 km/s, 13 ps, 1.2%; branch 2 at q = (0, 0, 1/15), ×2, 12 cm⁻¹, 2.3 km/s, 22 ps, 1.1%; branch 2 at q = (0, 1/5, 1/15), ×4, 17 cm⁻¹, 1.9 km/s, 12 ps, 0.7%; branch 1 at q = (1/13, 1/5, 1/15), ×8, 17 cm⁻¹, 1.6 km/s, 8.4 ps, 0.7%; branch 2 at q = (1/13, 0, 1/15), ×4, 16 cm⁻¹, 1.8 km/s, 11 ps, 0.6%; branch 1 at q = (0, 1/5, 1/15), ×4, 16 cm⁻¹, 2.1 km/s, 8.3 ps, 0.6%; branch 2 at q = (1/13, 1/5, 1/15), ×8, 20 cm⁻¹, 1.6 km/s, 7.1 ps, 0.6%; branch 2 at q = (1/13, 1/5, 0), ×4, 15 cm⁻¹, 1.6 km/s, 12 ps, 0.5%. The modes nearest Γ also stand for the longer waves that the mesh misses, so their shares, and those of the lowest frequencies, depend on the mesh. The four-phonon rates are sampled at random, so the lifetime and share of a mode that is scattered mostly that way can be far off.", "It would be 33% higher without four-phonon scattering, the same with one isotope of each element, and 4% lower by relaxation times, which treat every collision as resisting the flow. Tunnelling between modes gives 28% of it, or 0.36 W/(m K), which is left out of the shares of the heat above. Tunnelling isn't calculated again for any figure in grains, with one isotope or without four-phonon scattering. Our own correction for the longest sound waves, which phono3py's mesh samples poorly, gives 3% of the conductivity. In grains of 100 nm, whose walls scatter every phonon, it is 1.25 W/(m K), or 98% as much.", "At 300 K its phonons are strongly damped. Heat then also shifts their frequencies, which is left out, and can change the value by a third or more.", "A separate calculation of its harmonic spectrum, by frozen waves, found no imaginary mode at its own wavevectors."]}, "run_times": {"this_property": ["Drawing of randomly displaced supercells: 1 s on 4 vCPUs (Intel Xeon).", "r²SCAN single point, 106 runs: from 7 s (30 atoms, 20 k-points) to 30 s (40 atoms, 15 k-points) on 16 vCPUs, summing to 19 min.", "r²SCAN single point, 26 runs: from 12 s to 38 s (both of those: 30 atoms, 12 k-points) on 4 vCPUs, summing to 7.7 min.", "r²SCAN DFPT permittivity and Born charges with their ground state (10 atoms, 100 k-points, 400-point k-mesh for the field's response in a reduced basis): 52 s on 16 vCPUs (AMD EPYC).", "phono3py and FourPhonon, phonon Boltzmann transport with three-phonon scattering and randomly sampled four-phonon processes, after a fit of force constants to given forces (10 atoms, 975 three-phonon q-points): 2.6 min on 16 vCPUs (AMD EPYC).", "Together these used 6.4 vCPU-hours."]}}